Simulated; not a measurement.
{"formula": "Pb2ZnTeO6", "space_group": "C2/m", "property": "band gap", "method": {"name": "HSE06, without phonons or spin–orbit coupling, but for the values that name the coupling", "program": "dft", "known_error": "In our tests on 150 semiconductors to which it gave 1 to 4 eV, HSE06 missed the measured gap by 0.3 eV on average, and was up to about 1 eV too narrow in ionic ones."}, "notes": ["HSE06's band edges were sought on its k-mesh, at points where the ground state's bands lie at or near their edges, and where its own levels pointed to a narrower gap. So a place that symmetry doesn't fix is usually taken from those bands, and is only rough.", "The change that spin–orbit coupling makes to the gap is from HSE06 made self-consistent with it.", "Coordinates of k are in the reciprocal axes of the conventional cell."], "structure": {"cell": {"a": 9.759, "b": 5.665, "c": 5.73, "beta": 125.59}, "sites": [["Pb", "4i", 0.2486, 0, 0.7413], ["Zn", "2a", 0, 0, 0], ["Te", "2d", 0, 0.5, 0.5], ["O", "4i", 0.26, 0, 0.2072], ["O", "8j", 0.0306, 0.2588, 0.2945]], "relaxed_in": "r²SCAN", "starting_structure": "a calculated one from the Open Quantum Materials Database"}, "values": {"band_gap_eV": 2.83, "gap_type": "indirect", "valence_top_at": "near k = (0.29, 0.52, −0.29)", "conduction_bottom_at": "Γ", "least_direct_gap_eV": 3.5, "least_direct_gap_at": "Γ", "band_gap_with_spin_orbit_eV": 2.82, "least_direct_gap_with_spin_orbit_eV": 3.5}, "ground_state": {"method": "r²SCAN", "program": "dft", "energy_above_hull_meV_per_atom": 33, "band_gap_eV": 2.03, "band_gap_with_spin_orbit_eV": 2.02, "magnetic_order": "none"}, "run_times": {"this_property": ["HSE06 single point with band energies, 2 runs (10 atoms): 12 s (3×3×3 k-mesh, bands at 1 k-point) and 14 s (4×4×4 k-mesh, bands at 2 k-points) on 16 vCPUs (Intel Xeon).", "HSE06+SOC single point with band energies (10 atoms, 3×3×3 k-mesh, bands at 1 k-point): 46 s on 16 vCPUs (Intel Xeon).", "Together these used 19 vCPU-minutes."]}}